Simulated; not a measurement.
{"formula": "Pt3Bi2Se2", "space_group": "I2_13", "property": "shifts of the vibrations at Γ with pressure", "method": {"name": "harmonic modes at Γ, from force constants by perturbation theory in r²SCAN, in cells with 2% less and more volume, with the shape and atoms relaxed", "program": "The DFT code, with our own scripts for the modes and their slopes", "known_error": "In our only test on a metal, Sb, the slope was nearly twice the measured one, while in 14 insulators without moments, half of 62 measured slopes, all under 10 cm⁻¹ per GPa, were met within 0.4."}, "notes": ["A Grüneisen parameter is −d ln ν/d ln V, and a slope is that times the frequency over the bulk modulus, both at zero pressure and 0 K.", "Under 50 cm⁻¹ neither a Grüneisen parameter nor a slope counts as a value, since a small error in the forces can change them much.", "In our tests, two codes' Grüneisen parameters differed by up to 0.15 for lines above 170 cm⁻¹, and mostly by up to 0.4 for those from 90 to 150, and none under 90 was compared. For a line near 90 cm⁻¹ that pressure softens fast, they were −5.9 and −4.4.", "In our tests on 20 non-magnetic metals in r²SCAN, 1.5 times the k-points along each axis changed the highest line's Grüneisen parameter by 3% or less in 18, and by 10 and 14% in the other two.", "The k-points can move a metal's low modes far: in our tests a denser mesh raised one by half in one metal, and made a large imaginary one real in another.", "The vibrations are calculated without spin–orbit coupling, which can shift them with such heavy atoms."], "caution": "Some of these results are doubtful; see the notes after them.", "values": {"highest_mode_slope_cm-1_per_GPa": 1.9, "highest_mode_gruneisen_parameter": 0.67, "least_gruneisen_parameter_of_modes_from_50_cm-1": 0.2, "modes": [{"frequency_cm-1": 15, "symmetry": "T", "allowed_in": "Raman and infrared", "gruneisen_parameter": null, "slope_cm-1_per_GPa": null, "kinetic_energy_and_motion": "Pt 66%, Bi 21%"}, {"frequency_cm-1": 42, "symmetry": "T", "allowed_in": "Raman and infrared", "gruneisen_parameter": null, "slope_cm-1_per_GPa": null, "kinetic_energy_and_motion": "Bi 49%, Pt 34%, Se 16%"}, {"frequency_cm-1": 45, "symmetry": "E", "allowed_in": "Raman", "gruneisen_parameter": null, "slope_cm-1_per_GPa": null, "kinetic_energy_and_motion": "Pt 70%, Bi 29%"}, {"frequency_cm-1": 53, "symmetry": "T", "allowed_in": "Raman and infrared", "gruneisen_parameter": 1.6, "slope_cm-1_per_GPa": 1.1, "kinetic_energy_and_motion": "Bi 46%, Pt 40%"}, {"frequency_cm-1": 57, "symmetry": "A", "allowed_in": "Raman", "gruneisen_parameter": 2.2, "slope_cm-1_per_GPa": 1.6, "kinetic_energy_and_motion": "Bi 98%"}, {"frequency_cm-1": 75, "symmetry": "T", "allowed_in": "Raman and infrared", "gruneisen_parameter": 0.2, "slope_cm-1_per_GPa": 0.2, "kinetic_energy_and_motion": "Pt 71%, Se 19%"}, {"frequency_cm-1": 83, "symmetry": "A", "allowed_in": "Raman", "gruneisen_parameter": 1.6, "slope_cm-1_per_GPa": 1.7, "kinetic_energy_and_motion": "Pt 99%"}, {"frequency_cm-1": 87, "symmetry": "T", "allowed_in": "Raman and infrared", "gruneisen_parameter": 1.1, "slope_cm-1_per_GPa": 1.2, "kinetic_energy_and_motion": "Pt 84%"}, {"frequency_cm-1": 99, "symmetry": "T", "allowed_in": "Raman and infrared", "gruneisen_parameter": 3.1, "slope_cm-1_per_GPa": 4.0, "kinetic_energy_and_motion": "Bi 71%, Pt 28%"}, {"frequency_cm-1": 108, "symmetry": "E", "allowed_in": "Raman", "gruneisen_parameter": 2.4, "slope_cm-1_per_GPa": 3.3, "kinetic_energy_and_motion": "Bi 69%, Pt 30%"}, {"frequency_cm-1": 111, "symmetry": "T", "allowed_in": "Raman and infrared", "gruneisen_parameter": 2.5, "slope_cm-1_per_GPa": 3.6, "kinetic_energy_and_motion": "Bi 51%, Pt 49%"}, {"frequency_cm-1": 200, "symmetry": "E", "allowed_in": "Raman", "gruneisen_parameter": 0.4, "slope_cm-1_per_GPa": 1.0, "kinetic_energy_and_motion": "Se 97%; stretches Pt–Se"}, {"frequency_cm-1": 206, "symmetry": "T", "allowed_in": "Raman and infrared", "gruneisen_parameter": 0.41, "slope_cm-1_per_GPa": 1.1, "kinetic_energy_and_motion": "Se 94%; stretches Pt–Se"}, {"frequency_cm-1": 215, "symmetry": "T", "allowed_in": "Raman and infrared", "gruneisen_parameter": 0.47, "slope_cm-1_per_GPa": 1.3, "kinetic_energy_and_motion": "Se 62%, Pt 38%; stretches Pt–Se"}, {"frequency_cm-1": 220, "symmetry": "T", "allowed_in": "Raman and infrared", "gruneisen_parameter": 0.62, "slope_cm-1_per_GPa": 1.8, "kinetic_energy_and_motion": "Se 66%, Pt 34%; stretches Pt–Se"}, {"frequency_cm-1": 223, "symmetry": "A", "allowed_in": "Raman", "gruneisen_parameter": 0.67, "slope_cm-1_per_GPa": 1.9, "kinetic_energy_and_motion": "Se 99%; stretches Pt–Se"}], "bulk_modulus_GPa": 78}, "structure": {"cell": {"a": 8.608}, "sites": [["Pt", "12b", 0.2969, 0, 0.25], ["Bi", "8a", 0.0173, 0.0173, 0.0173], ["Se", "8a", 0.2821, 0.2821, 0.2821]], "relaxed_in": "r²SCAN", "starting_structure": "a calculated one from the Materials Project"}, "ground_state": {"method": "r²SCAN", "program": "dft", "energy_above_hull_meV_per_atom": 22, "magnetic_order": "none"}, "notes_on_the_results": {"notes": ["If it's really a metal, free electrons largely hide the infrared lines.", "The lowest frequency is too near zero to tell whether the crystal would distort, since for such a vibration a real one under 20 cm⁻¹ can't be told from an imaginary one.", "Its harmonic spectrum, by frozen waves, has a mode of 13i cm⁻¹ at H, so the crystal may distort at 0 K, and all of this is for the undistorted structure.", "The remaining notes are on the crystal's structure and ground state.", "Learned potentials relaxed some other structures of this formula and put them higher, and DFT didn't calculate them, so one may still be lower."]}, "run_times": {"this_property": ["r²SCAN relaxation in a fixed cell, 3 runs (14 atoms, 256 k-points, 5 steps): 24 to 34 s each on 16 vCPUs (AMD EPYC), summing to 83 s.", "r²SCAN DFPT Γ-point phonons with their ground state, 3 runs (14 atoms, 256 k-points): 16 to 31 min each on 16 vCPUs (AMD EPYC), summing to 65 min.", "Together these used 18 vCPU-hours."]}}